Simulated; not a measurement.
{"series": "on α-cristobalite SiO₂(101) with 4.9 single silanols per nm²: first MEt₃ binds at O–H and loses Et as C₂H₆; and in this step H₂O replaces the grafted group's Et with OH, releasing C₂H₆", "what_changes": "the central atom M", "about": "These values are gathered from the members' own records, and the series may have further members that aren't given here. A pair of members is compared in the methods that have both. The methods disagree on it if two put it in opposite orders, each by more than any stated margin, and it's otherwise too close to tell if one is within that margin. Signs are counted likewise. A percentage is null where the mean size is within the margin. Agreement between methods doesn't show that they're right.", "quantities": [{"quantity": "the barrier from the lowest earlier minimum on the surface to the saddle, in eV", "methods_and_checks": ["Plane-wave PAW DFT on slabs in the DFT code, with no zero-point terms. A learned potential proposed the structures, r²SCAN+rVV10 converged them, and any other method is a single point on those. This sort of step missed our check against measurements. Against 4 measured apparent activation energies, of silanes with silica's OH and of water with Al–CH₃, with zero-point terms added, r²SCAN+rVV10 was off by 0.27 eV on average (31% of their mean size), and too low in 2. On the same structures the error was 0.26 eV (30%) in HSE06-D3(BJ), 0.28 eV (33%) in rev-vdW-DF2, 0.48 eV (56%) in RPBE. Of 5 differences over 0.3 eV between those cases, r²SCAN+rVV10 had the right sign in 3, and was off by 0.45 eV (55%) on average. One reference was measured in supercritical CO₂, and one is our slope through two measured rates. No barrier of a metal precursor, or on a nitride, was checked. As a rough test of energies, one molecule's ligand exchanges in r²SCAN+rVV10 released this share of a whole cycle's measured heat, which includes the film's condensation: 72% for Al₂O₃. RPBE has no dispersion term, so can put a state that dispersion binds, as it does a large adsorbed molecule, far too high. The methods' agreement is therefore also counted without it. A value “on a cluster” is a hybrid's on the slab, corrected to the named method on a cluster that is cut from it, and so isn't independent of that hybrid's."], "members": [{"member": "Al", "r²SCAN+rVV10": 0.68, "CCSD(T) on a cluster": 0.97, "HSE06-D3(BJ)": 0.8, "rev-vdW-DF2": 0.65, "RPBE": 0.71, "ωB97M-V": 0.94}, {"member": "Ga", "r²SCAN+rVV10": 1.14, "CCSD(T) on a cluster": 1.41, "HSE06-D3(BJ)": 1.24, "rev-vdW-DF2": 1.1, "RPBE": 1.21, "ωB97M-V": 1.4}], "agreement": {"margin": 0.03, "all methods but CCSD(T) on a cluster and RPBE": {"on_each_member's_sign": {"agree": 2, "disagree": 0}, "on_each_pair's_order": {"agree": 1, "disagree": 0}}, "all methods": {"on_each_member's_sign": {"agree": 2, "disagree": 0}, "on_each_pair's_order": {"agree": 1, "disagree": 0}}, "HSE06-D3(BJ) against r²SCAN+rVV10": {"on_each_member's_sign": {"agree": 2, "disagree": 0}, "on_each_pair's_order": {"agree": 1, "disagree": 0}, "mean_difference": 0.11, "mean_absolute_difference_as_percent_of_the_mean_size": 12.1, "mean_absolute_difference_in_changes_between_members_as_percent_of_their_mean_size": 4.3}, "rev-vdW-DF2 against r²SCAN+rVV10": {"on_each_member's_sign": {"agree": 2, "disagree": 0}, "on_each_pair's_order": {"agree": 1, "disagree": 0}, "mean_difference": -0.035, "mean_absolute_difference_as_percent_of_the_mean_size": 3.8, "mean_absolute_difference_in_changes_between_members_as_percent_of_their_mean_size": 2.2}, "ωB97M-V against r²SCAN+rVV10": {"on_each_member's_sign": {"agree": 2, "disagree": 0}, "on_each_pair's_order": {"agree": 1, "disagree": 0}, "mean_difference": 0.26, "mean_absolute_difference_as_percent_of_the_mean_size": 28.6, "mean_absolute_difference_in_changes_between_members_as_percent_of_their_mean_size": 0.0}, "CCSD(T) on a cluster against r²SCAN+rVV10": {"on_each_member's_sign": {"agree": 2, "disagree": 0}, "on_each_pair's_order": {"agree": 1, "disagree": 0}, "mean_difference": 0.28, "mean_absolute_difference_as_percent_of_the_mean_size": 30.8, "mean_absolute_difference_in_changes_between_members_as_percent_of_their_mean_size": 4.3}, "RPBE against r²SCAN+rVV10": {"on_each_member's_sign": {"agree": 2, "disagree": 0}, "on_each_pair's_order": {"agree": 1, "disagree": 0}, "mean_difference": 0.05, "mean_absolute_difference_as_percent_of_the_mean_size": 5.5, "mean_absolute_difference_in_changes_between_members_as_percent_of_their_mean_size": 8.7}}}, {"quantity": "the largest rise on the whole way from the reactants to the products, any desorption included, in eV", "methods_and_checks": ["Plane-wave PAW DFT on slabs in the DFT code, with no zero-point terms. A learned potential proposed the structures, r²SCAN+rVV10 converged them, and any other method is a single point on those. This sort of step missed our check against measurements. Against 4 measured apparent activation energies, of silanes with silica's OH and of water with Al–CH₃, with zero-point terms added, r²SCAN+rVV10 was off by 0.27 eV on average (31% of their mean size), and too low in 2. On the same structures the error was 0.26 eV (30%) in HSE06-D3(BJ), 0.28 eV (33%) in rev-vdW-DF2, 0.48 eV (56%) in RPBE. Of 5 differences over 0.3 eV between those cases, r²SCAN+rVV10 had the right sign in 3, and was off by 0.45 eV (55%) on average. One reference was measured in supercritical CO₂, and one is our slope through two measured rates. No barrier of a metal precursor, or on a nitride, was checked. As a rough test of energies, one molecule's ligand exchanges in r²SCAN+rVV10 released this share of a whole cycle's measured heat, which includes the film's condensation: 72% for Al₂O₃. RPBE has no dispersion term, so can put a state that dispersion binds, as it does a large adsorbed molecule, far too high. The methods' agreement is therefore also counted without it. A value “on a cluster” is a hybrid's on the slab, corrected to the named method on a cluster that is cut from it, and so isn't independent of that hybrid's."], "members": [{"member": "Al", "r²SCAN+rVV10": 0.68, "CCSD(T) on a cluster": 0.97, "HSE06-D3(BJ)": 0.8, "rev-vdW-DF2": 0.65, "RPBE": 0.71, "ωB97M-V": 0.94}, {"member": "Ga", "r²SCAN+rVV10": 1.14, "CCSD(T) on a cluster": 1.41, "HSE06-D3(BJ)": 1.24, "rev-vdW-DF2": 1.1, "RPBE": 1.21, "ωB97M-V": 1.4}], "agreement": {"margin": 0.03, "all methods but CCSD(T) on a cluster and RPBE": {"on_each_member's_sign": {"agree": 2, "disagree": 0}, "on_each_pair's_order": {"agree": 1, "disagree": 0}}, "all methods": {"on_each_member's_sign": {"agree": 2, "disagree": 0}, "on_each_pair's_order": {"agree": 1, "disagree": 0}}, "HSE06-D3(BJ) against r²SCAN+rVV10": {"on_each_member's_sign": {"agree": 2, "disagree": 0}, "on_each_pair's_order": {"agree": 1, "disagree": 0}, "mean_difference": 0.11, "mean_absolute_difference_as_percent_of_the_mean_size": 12.1, "mean_absolute_difference_in_changes_between_members_as_percent_of_their_mean_size": 4.3}, "rev-vdW-DF2 against r²SCAN+rVV10": {"on_each_member's_sign": {"agree": 2, "disagree": 0}, "on_each_pair's_order": {"agree": 1, "disagree": 0}, "mean_difference": -0.035, "mean_absolute_difference_as_percent_of_the_mean_size": 3.8, "mean_absolute_difference_in_changes_between_members_as_percent_of_their_mean_size": 2.2}, "ωB97M-V against r²SCAN+rVV10": {"on_each_member's_sign": {"agree": 2, "disagree": 0}, "on_each_pair's_order": {"agree": 1, "disagree": 0}, "mean_difference": 0.26, "mean_absolute_difference_as_percent_of_the_mean_size": 28.6, "mean_absolute_difference_in_changes_between_members_as_percent_of_their_mean_size": 0.0}, "CCSD(T) on a cluster against r²SCAN+rVV10": {"on_each_member's_sign": {"agree": 2, "disagree": 0}, "on_each_pair's_order": {"agree": 1, "disagree": 0}, "mean_difference": 0.28, "mean_absolute_difference_as_percent_of_the_mean_size": 30.8, "mean_absolute_difference_in_changes_between_members_as_percent_of_their_mean_size": 4.3}, "RPBE against r²SCAN+rVV10": {"on_each_member's_sign": {"agree": 2, "disagree": 0}, "on_each_pair's_order": {"agree": 1, "disagree": 0}, "mean_difference": 0.05, "mean_absolute_difference_as_percent_of_the_mean_size": 5.5, "mean_absolute_difference_in_changes_between_members_as_percent_of_their_mean_size": 8.7}}}, {"quantity": "the saddle's energy from the gas, in eV", "methods_and_checks": ["Plane-wave PAW DFT on slabs in the DFT code, with no zero-point terms. A learned potential proposed the structures, r²SCAN+rVV10 converged them, and any other method is a single point on those. This sort of step missed our check against measurements. Against 4 measured apparent activation energies, of silanes with silica's OH and of water with Al–CH₃, with zero-point terms added, r²SCAN+rVV10 was off by 0.27 eV on average (31% of their mean size), and too low in 2. On the same structures the error was 0.26 eV (30%) in HSE06-D3(BJ), 0.28 eV (33%) in rev-vdW-DF2, 0.48 eV (56%) in RPBE. Of 5 differences over 0.3 eV between those cases, r²SCAN+rVV10 had the right sign in 3, and was off by 0.45 eV (55%) on average. One reference was measured in supercritical CO₂, and one is our slope through two measured rates. No barrier of a metal precursor, or on a nitride, was checked. As a rough test of energies, one molecule's ligand exchanges in r²SCAN+rVV10 released this share of a whole cycle's measured heat, which includes the film's condensation: 72% for Al₂O₃. RPBE has no dispersion term, so can put a state that dispersion binds, as it does a large adsorbed molecule, far too high. The methods' agreement is therefore also counted without it. A value “on a cluster” is a hybrid's on the slab, corrected to the named method on a cluster that is cut from it, and so isn't independent of that hybrid's."], "members": [{"member": "Al", "r²SCAN+rVV10": -0.34, "CCSD(T) on a cluster": 0.02, "HSE06-D3(BJ)": -0.21, "rev-vdW-DF2": -0.27, "RPBE": 0.07, "ωB97M-V": -0.01}, {"member": "Ga", "r²SCAN+rVV10": 0.22, "CCSD(T) on a cluster": 0.56, "HSE06-D3(BJ)": 0.34, "rev-vdW-DF2": 0.31, "RPBE": 0.63, "ωB97M-V": 0.56}], "agreement": {"margin": 0.03, "all methods but CCSD(T) on a cluster and RPBE": {"on_each_member's_sign": {"agree": 1, "disagree": 0, "too_close_to_tell": 1}, "on_each_pair's_order": {"agree": 1, "disagree": 0}}, "all methods": {"on_each_member's_sign": {"agree": 1, "disagree": 1}, "on_each_pair's_order": {"agree": 1, "disagree": 0}}, "HSE06-D3(BJ) against r²SCAN+rVV10": {"on_each_member's_sign": {"agree": 2, "disagree": 0}, "on_each_pair's_order": {"agree": 1, "disagree": 0}, "mean_difference": 0.125, "mean_absolute_difference_as_percent_of_the_mean_size": 44.6, "mean_absolute_difference_in_changes_between_members_as_percent_of_their_mean_size": 1.8}, "rev-vdW-DF2 against r²SCAN+rVV10": {"on_each_member's_sign": {"agree": 2, "disagree": 0}, "on_each_pair's_order": {"agree": 1, "disagree": 0}, "mean_difference": 0.08, "mean_absolute_difference_as_percent_of_the_mean_size": 28.6, "mean_absolute_difference_in_changes_between_members_as_percent_of_their_mean_size": 3.6}, "ωB97M-V against r²SCAN+rVV10": {"on_each_member's_sign": {"agree": 1, "disagree": 0, "too_close_to_tell": 1}, "on_each_pair's_order": {"agree": 1, "disagree": 0}, "mean_difference": 0.335, "mean_absolute_difference_as_percent_of_the_mean_size": 119.6, "mean_absolute_difference_in_changes_between_members_as_percent_of_their_mean_size": 1.8}, "CCSD(T) on a cluster against r²SCAN+rVV10": {"on_each_member's_sign": {"agree": 1, "disagree": 0, "too_close_to_tell": 1}, "on_each_pair's_order": {"agree": 1, "disagree": 0}, "mean_difference": 0.35, "mean_absolute_difference_as_percent_of_the_mean_size": 125.0, "mean_absolute_difference_in_changes_between_members_as_percent_of_their_mean_size": 3.6}, "RPBE against r²SCAN+rVV10": {"on_each_member's_sign": {"agree": 1, "disagree": 1}, "on_each_pair's_order": {"agree": 1, "disagree": 0}, "mean_difference": 0.41, "mean_absolute_difference_as_percent_of_the_mean_size": 146.4, "mean_absolute_difference_in_changes_between_members_as_percent_of_their_mean_size": 0.0}}}, {"quantity": "the adsorption energy, in eV", "methods_and_checks": ["Plane-wave PAW DFT on slabs in the DFT code, with no zero-point terms. A learned potential proposed the structures, r²SCAN+rVV10 converged them, and any other method is a single point on those. This sort of step missed our check against measurements. Against 4 measured apparent activation energies, of silanes with silica's OH and of water with Al–CH₃, with zero-point terms added, r²SCAN+rVV10 was off by 0.27 eV on average (31% of their mean size), and too low in 2. On the same structures the error was 0.26 eV (30%) in HSE06-D3(BJ), 0.28 eV (33%) in rev-vdW-DF2, 0.48 eV (56%) in RPBE. Of 5 differences over 0.3 eV between those cases, r²SCAN+rVV10 had the right sign in 3, and was off by 0.45 eV (55%) on average. One reference was measured in supercritical CO₂, and one is our slope through two measured rates. No barrier of a metal precursor, or on a nitride, was checked. As a rough test of energies, one molecule's ligand exchanges in r²SCAN+rVV10 released this share of a whole cycle's measured heat, which includes the film's condensation: 72% for Al₂O₃. RPBE has no dispersion term, so can put a state that dispersion binds, as it does a large adsorbed molecule, far too high. The methods' agreement is therefore also counted without it. A value “on a cluster” is a hybrid's on the slab, corrected to the named method on a cluster that is cut from it, and so isn't independent of that hybrid's."], "members": [{"member": "Al", "note": "In its adsorbed state a bond of the surface's own has already changed.", "r²SCAN+rVV10": -1.02, "CCSD(T) on a cluster": -0.95, "HSE06-D3(BJ)": -1.01, "rev-vdW-DF2": -0.92, "RPBE": -0.63, "ωB97M-V": -0.94}, {"member": "Ga", "note": "In its adsorbed state a bond of the surface's own has already changed.", "r²SCAN+rVV10": -0.91, "CCSD(T) on a cluster": -0.85, "HSE06-D3(BJ)": -0.9, "rev-vdW-DF2": -0.79, "RPBE": -0.58, "ωB97M-V": -0.84}], "agreement": {"margin": 0.03, "all methods but CCSD(T) on a cluster and RPBE": {"on_each_member's_sign": {"agree": 2, "disagree": 0}, "on_each_pair's_order": {"agree": 1, "disagree": 0}}, "all methods": {"on_each_member's_sign": {"agree": 2, "disagree": 0}, "on_each_pair's_order": {"agree": 1, "disagree": 0}}, "HSE06-D3(BJ) against r²SCAN+rVV10": {"on_each_member's_sign": {"agree": 2, "disagree": 0}, "on_each_pair's_order": {"agree": 1, "disagree": 0}, "mean_difference": 0.01, "mean_absolute_difference_as_percent_of_the_mean_size": 1.0, "mean_absolute_difference_in_changes_between_members_as_percent_of_their_mean_size": 0.0}, "rev-vdW-DF2 against r²SCAN+rVV10": {"on_each_member's_sign": {"agree": 2, "disagree": 0}, "on_each_pair's_order": {"agree": 1, "disagree": 0}, "mean_difference": 0.11, "mean_absolute_difference_as_percent_of_the_mean_size": 11.4, "mean_absolute_difference_in_changes_between_members_as_percent_of_their_mean_size": 18.2}, "ωB97M-V against r²SCAN+rVV10": {"on_each_member's_sign": {"agree": 2, "disagree": 0}, "on_each_pair's_order": {"agree": 1, "disagree": 0}, "mean_difference": 0.075, "mean_absolute_difference_as_percent_of_the_mean_size": 7.8, "mean_absolute_difference_in_changes_between_members_as_percent_of_their_mean_size": 9.1}, "CCSD(T) on a cluster against r²SCAN+rVV10": {"on_each_member's_sign": {"agree": 2, "disagree": 0}, "on_each_pair's_order": {"agree": 1, "disagree": 0}, "mean_difference": 0.065, "mean_absolute_difference_as_percent_of_the_mean_size": 6.7, "mean_absolute_difference_in_changes_between_members_as_percent_of_their_mean_size": 9.1}, "RPBE against r²SCAN+rVV10": {"on_each_member's_sign": {"agree": 2, "disagree": 0}, "on_each_pair's_order": {"agree": 1, "disagree": 0}, "mean_difference": 0.36, "mean_absolute_difference_as_percent_of_the_mean_size": 37.3, "mean_absolute_difference_in_changes_between_members_as_percent_of_their_mean_size": 54.5}}}, {"quantity": "the reaction energy, in eV", "methods_and_checks": ["Plane-wave PAW DFT on slabs in the DFT code, with no zero-point terms. A learned potential proposed the structures, r²SCAN+rVV10 converged them, and any other method is a single point on those. This sort of step missed our check against measurements. Against 4 measured apparent activation energies, of silanes with silica's OH and of water with Al–CH₃, with zero-point terms added, r²SCAN+rVV10 was off by 0.27 eV on average (31% of their mean size), and too low in 2. On the same structures the error was 0.26 eV (30%) in HSE06-D3(BJ), 0.28 eV (33%) in rev-vdW-DF2, 0.48 eV (56%) in RPBE. Of 5 differences over 0.3 eV between those cases, r²SCAN+rVV10 had the right sign in 3, and was off by 0.45 eV (55%) on average. One reference was measured in supercritical CO₂, and one is our slope through two measured rates. No barrier of a metal precursor, or on a nitride, was checked. As a rough test of energies, one molecule's ligand exchanges in r²SCAN+rVV10 released this share of a whole cycle's measured heat, which includes the film's condensation: 72% for Al₂O₃. RPBE has no dispersion term, so can put a state that dispersion binds, as it does a large adsorbed molecule, far too high. The methods' agreement is therefore also counted without it. A value “on a cluster” is a hybrid's on the slab, corrected to the named method on a cluster that is cut from it, and so isn't independent of that hybrid's."], "members": [{"member": "Al", "r²SCAN+rVV10": -1.98, "HSE06-D3(BJ)": -1.86, "rev-vdW-DF2": -1.91, "RPBE": -2.0, "ωB97M-V": -1.89}, {"member": "Ga", "r²SCAN+rVV10": -1.19, "HSE06-D3(BJ)": -1.1, "rev-vdW-DF2": -1.1, "RPBE": -1.32, "ωB97M-V": -1.09}], "agreement": {"margin": 0.03, "all methods but RPBE": {"on_each_member's_sign": {"agree": 2, "disagree": 0}, "on_each_pair's_order": {"agree": 1, "disagree": 0}}, "all methods": {"on_each_member's_sign": {"agree": 2, "disagree": 0}, "on_each_pair's_order": {"agree": 1, "disagree": 0}}, "HSE06-D3(BJ) against r²SCAN+rVV10": {"on_each_member's_sign": {"agree": 2, "disagree": 0}, "on_each_pair's_order": {"agree": 1, "disagree": 0}, "mean_difference": 0.105, "mean_absolute_difference_as_percent_of_the_mean_size": 6.6, "mean_absolute_difference_in_changes_between_members_as_percent_of_their_mean_size": 3.8}, "rev-vdW-DF2 against r²SCAN+rVV10": {"on_each_member's_sign": {"agree": 2, "disagree": 0}, "on_each_pair's_order": {"agree": 1, "disagree": 0}, "mean_difference": 0.08, "mean_absolute_difference_as_percent_of_the_mean_size": 5.0, "mean_absolute_difference_in_changes_between_members_as_percent_of_their_mean_size": 2.5}, "ωB97M-V against r²SCAN+rVV10": {"on_each_member's_sign": {"agree": 2, "disagree": 0}, "on_each_pair's_order": {"agree": 1, "disagree": 0}, "mean_difference": 0.095, "mean_absolute_difference_as_percent_of_the_mean_size": 6.0, "mean_absolute_difference_in_changes_between_members_as_percent_of_their_mean_size": 1.3}, "RPBE against r²SCAN+rVV10": {"on_each_member's_sign": {"agree": 2, "disagree": 0}, "on_each_pair's_order": {"agree": 1, "disagree": 0}, "mean_difference": -0.075, "mean_absolute_difference_as_percent_of_the_mean_size": 4.7, "mean_absolute_difference_in_changes_between_members_as_percent_of_their_mean_size": 13.9}}}]}